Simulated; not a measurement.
{"formula": "DyErAg2O4", "space_group": "P-3m1", "property": "refractive index and optical absorption", "method": {"name": "r²SCAN by independent particles, moved to HSE06's gap, without excitons, local fields, phonons or spin–orbit coupling", "program": "our DFT code", "known_error": "We have no test with 4f electrons held in the core, and in our tests on 54 other crystals with direct gaps over 1.2 eV, it missed the refractive index measured below the gap by 3% on average."}, "notes": ["The 4f electrons of Dy and Er are held in the core, so every transition from or to them is missing, and the real crystal can absorb light below these onsets.", "The onsets share the error of HSE06's gap. In our tests on 80 compounds of Cu or Ag, HSE06 missed the measured gap by 0.35 eV on average, and was usually too narrow.", "The remaining notes are on the crystal's structure and ground state.", "Dy and Er are calculated as trivalent, with their 4f electrons held in the core, so those moments and levels are left out. Their PAW files are pslibrary's, regenerated with an added f projector that was set by agreement with VASP.", "r²SCAN puts Cu's and Ag's filled d levels too high, so such a compound's gap is typically 0.8 to 1.5 eV too narrow, and can close."], "values": {"refractive_index_at_long_wavelengths": 2.07, "electronic_permittivity": 4.28, "refractive_index_at_589_nm": 2.14, "refractive_index_at_589_nm_by_polarisation": {"across c": 2.17, "along c": 2.07}, "birefringence_at_long_wavelengths": 0.072, "birefringence_at_589_nm": 0.092, "abbe_number": 22, "onset_of_direct_absorption_at_1_per_μm_eV": 4.67, "onset_above_band_gap_eV": 0.94, "onset_of_direct_absorption_at_10_per_μm_eV": 4.74, "direct_absorption_at_589_nm_per_μm": 0, "efficiency_of_an_ideal_solar_cell_0.5_μm_thick_by_direct_absorption_percent": 0.0}, "structure": {"cell": {"a": 3.474, "c": 12.412}, "sites": [["Ag", "2d", "1/3", "2/3", 0.2512], ["Dy", "1a", 0, 0, 0], ["Er", "1b", 0, 0, 0.5], ["O", "2d", "1/3", "2/3", 0.0852], ["O", "2d", "1/3", "2/3", 0.4172]], "relaxed_in": "r²SCAN", "starting_structure": "a calculated one from the Open Quantum Materials Database"}, "ground_state": {"method": "r²SCAN", "program": "our DFT code", "energy_above_hull_meV_per_atom": 2, "magnetic_order_without_4f_moments": "none"}, "notes_on_the_results": {"notes": ["Every transition is moved up by 1.12 eV, which makes the least direct gap 4.23 eV, as in HSE06. The band gap in HSE06 is 3.73 eV, and without phonons nothing is absorbed between the two.", "The transition across r²SCAN's least direct gap, at Γ, is forbidden or nearly so: its Kane energy 2|p|²/m is under 0.01 eV. The first transition at that point whose mean Kane energy is 1 eV or more lies 0.86 eV higher.", "Direct absorption that is under 1 per μm, but can still matter in a thick piece, begins at the least direct gap of 4.23 eV.", "Some polarisation reaches 1 per μm at 4.67 eV, and at 4.92 eV all of them do, a spread of 0.26 eV. By axis, it is first reached at 4.67 eV across c and 4.92 eV along c.", "Up to 11 eV, the mean ε₂, smoothed by 0.1 eV, has peaks of 9.1 at 5.4 eV, 4.8 at 7.0 eV and 3.9 at 9.8 eV."]}, "run_times": {"this_property": ["Our DFT code, HSE06 single point with band energies (8 atoms, 98 k-points, bands at 5 k-points): 95 s on 16 vCPUs (Intel Xeon).", "Our DFT code, r²SCAN single point with independent-particle optics (8 atoms, 144 k-points, 80 bands, k·p interpolation between the k-points): 70 s on 4 vCPUs (Intel Xeon).", "Our DFT code, r²SCAN single point with independent-particle optics (8 atoms, 144 k-points, 1 k-point for the optics, 24 empty bands): 18 s on 4 vCPUs (Intel Xeon).", "Together these used 31 vCPU-minutes."]}}